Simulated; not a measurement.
{"formula": "Y2CoNiC", "space_group": "P4/mmm", "property": "relaxed structure and formation energy", "method": {"name": "r²SCAN", "program": "dft", "known_error": "On magnetic metals in our tests, it missed measured formation enthalpies by 0.08 eV per atom and volumes by 2% on average. Its competing phases and elements may have used any of our builds. Put on one zero, their energies agreed within 0.13 meV per atom in nine of ten, but about one magnetic run in fifty ended in another state."}, "notes": ["A learned potential took the relaxation's first steps, and DFT finished it. No distortion of lower symmetry was looked for, except any that an order of spins or orbitals brings, so the crystal may be unstable against one.", "The hull is built from a list of measured and predicted phases of these elements, in the same method. Most of those were relaxed by a learned potential and then loosely by DFT, which in a few left the potential's cell as it was.", "In our tests the cohesive energies of 22 transition metals missed by 0.4 eV per atom on average, and a compound carries its elements' errors in proportion.", "The states at the Fermi level are averaged over about 0.1 eV.", "Our list of phases has no other structure of this formula, so none was compared.", "r²SCAN puts the magnetic metals Cr, Fe and Co too low in energy beside many of their compounds, so one that has been made can seem unstable, most of all where that element is among its competing phases. In our tests, the formation energies of CoSb, Co₂P, Zr₂Co, HfCo₂, FeGe, FeSi and Cr₃Si lay about 0.1 to 0.2 eV per atom above measured ones, but those of Pt's alloys with Cr or Fe (CrPt₃, FePt, FePt₃ and Fe₃Pt) lay about as far below.", "r²SCAN can give a metal moments that are too large, or that the real one lacks, and can choose the wrong order."], "structure": {"cell": {"a": 4.914, "c": 3.563}, "sites": [["Y", "2e", 0, 0.5, 0.5], ["Co", "1a", 0, 0, 0], ["Ni", "1c", 0.5, 0.5, 0], ["C", "1b", 0, 0, 0.5]], "relaxed_in": "r²SCAN", "before_relaxation": {"source": "a calculated one from the Alexandria database", "space_group": "P4/mmm", "cell": {"a": 4.928, "c": 3.571}, "sites": [["Y", "2e", 0, 0.5, 0.5], ["Co", "1a", 0, 0, 0], ["Ni", "1c", 0.5, 0.5, 0], ["C", "1b", 0, 0, 0.5]]}}, "values": {"formation_energy_eV_per_atom": -0.286, "energy_above_hull_meV_per_atom": 85, "cohesive_energy_eV_per_atom": 5.33, "band_gap_eV": 0.0, "states_at_fermi_level_per_eV_per_atom": 0.39, "unenhanced_sommerfeld_coefficient_mJ_per_K2_per_mol_of_atoms": 0.91, "density_g_per_cm3": 5.93, "volume_Å3_per_atom": 17.21, "magnetic_order": "antiferromagnetic", "kind_of_order_is_decided_in_this_method": true, "net_moment_μB_per_formula_unit": 0.0, "dimensions_of_bonding": 3, "is_polar": false, "nearest_neighbours_Å": {"Co–C": 1.78, "Y–C": 2.46, "Y–Ni": 3.03}, "neighbours": {"Y": "2 C at 2.46 Å (180° apart), 4 Co at 3.03 Å, 4 Ni at 3.03 Å and 6 Y (4 at 3.47 and 2 at 3.56 Å)", "Co": "2 C at 1.78 Å (180° apart) and 8 Y at 3.03 Å", "Ni": "8 Y at 3.03 Å", "C": "2 Co at 1.78 Å (180° apart) and 4 Y at 2.46 Å [CCo₂Y₄ octahedron]"}, "shortest_distances_of_other_pairs_Å": {"Co–Ni": 3.47, "Co–Co": 3.56, "Ni–Ni": 3.56}, "lowest_mixture_of_other_formulas": [{"formula": "YCoC", "space_group": "P4_2/mmc", "share_of_atoms": 0.6, "formation_energy_eV_per_atom": -0.37, "structure_is_from": "the Materials Project"}, {"formula": "YNi", "space_group": "Pnma", "share_of_atoms": 0.4, "formation_energy_eV_per_atom": -0.374, "structure_is_from": "the Materials Project"}], "energy_above_that_mixture_meV_per_atom": 85}, "notes_on_the_results": {"notes": ["The formation energy is relative to hcp Y (ferromagnetic in r²SCAN, unlike the real metal; the moments lower that metal by about 40 meV per Y atom), ferromagnetic fcc Co (lower in r²SCAN than its usual form), ferromagnetic fcc Ni and graphite."]}, "run_times": {"relaxation_and_ground_state": ["The learned potential PET-OMat, first guess at the structure, which DFT may not use (5 atoms): 11 s on 4 vCPUs (AMD EPYC).", "r²SCAN single point, 19 runs: from 7 s (5 atoms, 504 k-points, light settings) to 38 s (10 atoms, 252 k-points, spin-polarised, light settings) on 4 vCPUs, summing to 6.4 min.", "r²SCAN relaxation, 6 runs (5 atoms, 5 steps): from 13 s to 30 s (both of those: 432 k-points, spin-polarised) on 4 vCPUs, summing to 2.0 min.", "r²SCAN relaxation (10 atoms, 216 k-points, spin-polarised, 5 steps): 12 s on 16 vCPUs (AMD EPYC).", "r²SCAN single point with band energies (10 atoms, 490 k-points, bands at 144 k-points, spin-polarised): 15 s on 16 vCPUs (AMD EPYC).", "Together these used 42 vCPU-minutes."]}}